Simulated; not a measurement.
{"material": "amorphous La₀.₇Ta₀.₃O₁.₈ on Ge", "family": "amorphous insulators on silicon, germanium and other cubic channels", "design": {"channel": "Ge", "host": "La", "guest": "Ta", "share": 0.3, "nitrogen": 0}, "what": "one cell of amorphous La₀.₇Ta₀.₃O₁.₈", "formula": "La24Ta10O61", "method": "Quenched from the melt with the learned potential PET-MAD, which also gave the vibrations, and relaxed with its cell in r²SCAN (our DFT code). The gap with vibrations is from one snapshot, so its difference from the gap at rest is noisy. A gap is at Γ. It passes over one filled level for every 20 anions, and up to as many empty ones that are spread over fewer than ten atoms. The optical permittivity is from r²SCAN in VASP.", "check_against_measurements": {"summary": "This method failed its check, against internal photoemission from one group on 12 channels and photoemission from seven groups on silicon. Between channels, a change in the insulator's conduction edge over the channel's valence edge was 0.68 eV off (root mean square), where 0.5 was allowed and predicting no change gives 0.70. A change of insulator was 0.69 eV off for electrons, against 0.64, and 0.87 for holes, against 0.92. Without silica, both were about twice as far off as predicting no change. Against internal photoemission, the conduction edges of insulators other than silica lay 0.5 eV too low on silicon, on average, and 0.5 eV too high on germanium. Barriers for holes were 0.7 eV too high on average, and Al₂O₃'s and HfO₂'s on silicon 0.9 to 2.3 eV too high. Nine of the alloy channels weren't compared, SiGe among them. The channel's gap, which the barrier for electrons subtracts, is unchecked, as are the density, the permittivity and the bonds.", "properties": {}}, "caveats": ["By our own rule, a cell is partly crystallised if its cations' strongest Bragg peak is over half a perfect crystal's. Glassy ones have 0.15 to 0.4 of it, and some lie between.", "The hybrid's gaps of these glasses can miss those of real films by about 2 eV either way. Silica's is 9.9 eV against a measured 8.9 (Afanas'ev and Stesmans, 2000)."], "quench_ps": 14.1, "partly_crystallised": false, "density_g_cm3": 6.709, "optical_permittivity_zz": 4.052, "gap_ev": {"r2scan": 4.197, "hse06": 5.253, "dielectric_dependent_pbe0": 5.975, "dielectric_dependent_pbe0_with_vibrations": 5.596}, "cations": {"La": {"anions_around": 6.917, "median_bond_angstrom": 2.501}, "Ta": {"anions_around": 5.7, "median_bond_angstrom": 1.973}}, "largest_force_left_ev_angstrom": 0.054, "structure_from_learned_potential": {"lattice_angstrom": [[11.552, 0.0, 0.0], [0.0, 11.552, 0.0], [0.0, 0.0, 11.552]], "sites_fractional": [["O", 0.9205, 0.4226, 0.9484], ["La", 0.0953, 0.892, 0.9291], ["O", 0.491, 0.6821, 0.0028], ["O", 0.7072, 0.8061, 0.8884], ["La", 0.7789, 0.3309, 0.8217], ["La", 0.6079, 0.5985, 0.8609], ["O", 0.0587, 0.9841, 0.7439], ["O", 0.854, 0.215, 0.643], ["O", 0.2023, 0.7652, 0.3054], ["O", 0.8193, 0.6313, 0.9897], ["La", 0.7913, 0.4573, 0.1226], ["O", 0.4489, 0.5, 0.7919], ["Ta", 0.9223, 0.0912, 0.727], ["O", 0.6191, 0.4557, 0.221], ["Ta", 0.7769, 0.7978, 0.0404], ["La", 0.0831, 0.2719, 0.9724], ["La", 0.9542, 0.2524, 0.4518], ["O", 0.7956, 0.6097, 0.7432], ["La", 0.4477, 0.3076, 0.8754], ["O", 0.0817, 0.5976, 0.9965], ["Ta", 0.9559, 0.5955, 0.8994], ["La", 0.101, 0.9409, 0.2312], ["O", 0.2806, 0.7788, 0.8786], ["O", 0.9937, 0.8623, 0.3956], ["O", 0.7993, 0.9883, 0.7207], ["O", 0.8759, 0.1443, 0.8772], ["O", 0.694, 0.4127, 0.6501], ["O", 0.9645, 0.0393, 0.5464], ["O", 0.3086, 0.4837, 0.2634], ["O", 0.7075, 0.7292, 0.1748], ["La", 0.3952, 0.8784, 0.7339], ["O", 0.5274, 0.723, 0.6881], ["O", 0.3706, 0.2394, 0.2546], ["O", 0.7131, 0.949, 0.0654], ["O", 0.7555, 0.11, 0.4179], ["O", 0.0021, 0.5155, 0.7521], ["O", 0.9687, 0.0923, 0.3127], ["O", 0.4567, 0.9176, 0.9458], ["Ta", 0.3697, 0.7992, 0.0319], ["La", 0.4089, 0.6024, 0.5755], ["La", 0.713, 0.8095, 0.6726], ["La", 0.8598, 0.0862, 0.1255], ["O", 0.9889, 0.7401, 0.8328], ["O", 0.254, 0.0093, 0.6091], ["O", 0.1478, 0.2515, 0.5], ["Ta", 0.8657, 0.9895, 0.4138], ["O", 0.2892, 0.6609, 0.0878], ["La", 0.8527, 0.715, 0.3433], ["Ta", 0.2074, 0.1119, 0.7268], ["O", 0.6192, 0.2083, 0.7811], ["O", 0.2383, 0.9047, 0.0756], ["O", 0.2057, 0.3835, 0.8585], ["O", 0.7861, 0.2616, 0.1619], ["O", 0.459, 0.9406, 0.4211], ["O", 0.1373, 0.3834, 0.1426], ["La", 0.4772, 0.5883, 0.1986], ["La", 0.385, 0.0716, 0.1048], ["O", 0.9345, 0.5766, 0.2444], ["O", 0.5149, 0.2064, 0.47], ["O", 0.7683, 0.5996, 0.5042], ["La", 0.6288, 0.0293, 0.8937], ["O", 0.8199, 0.9239, 0.2667], ["O", 0.9686, 0.7021, 0.5659], ["O", 0.9314, 0.8413, 0.0648], ["O", 0.2513, 0.9864, 0.345], ["La", 0.0972, 0.8643, 0.5653], ["Ta", 0.3427, 0.8291, 0.3793], ["O", 0.9619, 0.443, 0.541], ["O", 0.2767, 0.2315, 0.0379], ["O", 0.5577, 0.0776, 0.2166], ["O", 0.395, 0.4327, 0.0509], ["O", 0.6542, 0.423, 0.9416], ["Ta", 0.9064, 0.5705, 0.6258], ["O", 0.7599, 0.8741, 0.4816], ["La", 0.6034, 0.2574, 0.286], ["O", 0.2631, 0.041, 0.8547], ["Ta", 0.2993, 0.3529, 0.1569], ["O", 0.0703, 0.2059, 0.7544], ["O", 0.4439, 0.6992, 0.3767], ["O", 0.4289, 0.8414, 0.189], ["O", 0.5296, 0.4741, 0.4654], ["La", 0.3265, 0.1484, 0.4477], ["La", 0.1376, 0.591, 0.2028], ["Ta", 0.6827, 0.4574, 0.5002], ["La", 0.6066, 0.9092, 0.2816], ["O", 0.2961, 0.7913, 0.5354], ["La", 0.154, 0.3908, 0.6593], ["O", 0.0473, 0.0697, 0.0567], ["O", 0.3137, 0.2285, 0.6947], ["O", 0.5663, 0.9661, 0.7031], ["O", 0.7569, 0.3482, 0.4117], ["La", 0.64, 0.133, 0.5958], ["O", 0.5091, 0.1574, 0.9857], ["La", 0.2792, 0.5649, 0.8888], ["O", 0.2448, 0.5632, 0.669]]}, "structure_after_r2scan": {"lattice_angstrom": [[11.408, 0.007, -0.128], [0.007, 12.017, 0.142], [-0.128, 0.142, 11.051]], "sites_fractional": [["O", 0.9131, 0.4351, 0.9522], ["La", 0.0995, 0.8944, 0.9236], ["O", 0.4927, 0.6842, 0.0052], ["O", 0.708, 0.8102, 0.8972], ["La", 0.7626, 0.341, 0.8222], ["La", 0.614, 0.6084, 0.8667], ["O", 0.0568, 0.0079, 0.7499], ["O", 0.8399, 0.2325, 0.6593], ["O", 0.195, 0.7561, 0.3232], ["O", 0.8273, 0.6414, 0.9902], ["La", 0.8052, 0.4635, 0.1306], ["O", 0.4469, 0.5115, 0.7861], ["Ta", 0.9186, 0.1129, 0.7415], ["O", 0.6323, 0.4593, 0.2809], ["Ta", 0.7903, 0.8067, 0.0472], ["La", 0.0737, 0.2997, 0.9581], ["La", 0.9364, 0.2531, 0.4282], ["O", 0.8017, 0.6276, 0.7467], ["La", 0.4278, 0.3139, 0.8621], ["O", 0.0812, 0.5909, 0.9844], ["Ta", 0.9491, 0.5995, 0.8817], ["La", 0.101, 0.9219, 0.2447], ["O", 0.2891, 0.7848, 0.8684], ["O", 0.0076, 0.8719, 0.4496], ["O", 0.8015, 0.0054, 0.7595], ["O", 0.8809, 0.1765, 0.8989], ["O", 0.7249, 0.445, 0.6327], ["O", 0.9187, 0.0718, 0.5569], ["O", 0.3111, 0.4766, 0.2681], ["O", 0.7114, 0.7398, 0.1797], ["La", 0.4039, 0.8895, 0.7135], ["O", 0.5388, 0.7341, 0.6946], ["O", 0.3662, 0.2368, 0.2463], ["O", 0.7387, 0.9592, 0.0662], ["O", 0.7446, 0.0789, 0.3635], ["O", 0.9764, 0.4975, 0.7418], ["O", 0.9871, 0.0836, 0.3229], ["O", 0.4626, 0.9235, 0.9606], ["Ta", 0.3762, 0.8021, 0.0313], ["La", 0.4145, 0.6064, 0.5871], ["La", 0.7224, 0.8259, 0.6823], ["La", 0.8806, 0.097, 0.1304], ["O", 0.0165, 0.7312, 0.8021], ["O", 0.259, 0.019, 0.6062], ["O", 0.1371, 0.2581, 0.4816], ["Ta", 0.8829, 0.9813, 0.4214], ["O", 0.2903, 0.6626, 0.0895], ["La", 0.8628, 0.7159, 0.3515], ["Ta", 0.2037, 0.1118, 0.7264], ["O", 0.6073, 0.2221, 0.7699], ["O", 0.2428, 0.8936, 0.0779], ["O", 0.203, 0.4021, 0.8432], ["O", 0.8295, 0.2757, 0.1992], ["O", 0.4844, 0.9028, 0.4373], ["O", 0.1329, 0.3875, 0.1441], ["La", 0.4709, 0.5886, 0.2027], ["La", 0.3566, 0.0764, 0.0893], ["O", 0.939, 0.5791, 0.2427], ["O", 0.5051, 0.1765, 0.4535], ["O", 0.7457, 0.585, 0.4651], ["La", 0.6222, 0.0438, 0.9036], ["O", 0.8671, 0.9051, 0.2613], ["O", 0.9454, 0.666, 0.5438], ["O", 0.9543, 0.8259, 0.054], ["O", 0.2804, 0.9751, 0.3248], ["La", 0.1117, 0.7587, 0.6025], ["Ta", 0.3553, 0.8227, 0.3757], ["O", 0.9525, 0.4312, 0.522], ["O", 0.2668, 0.2474, 0.0224], ["O", 0.5377, 0.0621, 0.2], ["O", 0.3933, 0.4371, 0.0478], ["O", 0.6599, 0.4389, 0.9658], ["Ta", 0.8658, 0.5388, 0.608], ["O", 0.7633, 0.8752, 0.4793], ["La", 0.6, 0.224, 0.2721], ["O", 0.2729, 0.047, 0.8603], ["Ta", 0.2963, 0.356, 0.1545], ["O", 0.0699, 0.2176, 0.7505], ["O", 0.4333, 0.6771, 0.3833], ["O", 0.4342, 0.8197, 0.2031], ["O", 0.5034, 0.4497, 0.5], ["La", 0.3087, 0.1483, 0.4401], ["La", 0.1386, 0.5884, 0.2044], ["Ta", 0.6552, 0.4463, 0.4569], ["La", 0.6235, 0.9148, 0.2837], ["O", 0.3092, 0.7906, 0.5459], ["La", 0.1437, 0.3948, 0.6382], ["O", 0.0602, 0.0522, 0.0652], ["O", 0.302, 0.2346, 0.6896], ["O", 0.5752, 0.978, 0.7046], ["O", 0.7145, 0.3013, 0.4452], ["La", 0.6505, 0.1372, 0.5868], ["O", 0.4998, 0.1734, 0.9855], ["La", 0.2754, 0.5764, 0.8877], ["O", 0.2185, 0.5863, 0.6487]]}, "run_times": ["r²SCAN and HSE06 on the channel's crystal in our DFT code (8 atoms): 44 s on 16 vCPUs (Intel Xeon).", "melt, quench and vibrations of the glass with PET-MAD, 6 runs (95 atoms): 2,157 to 3,503 s each on 4 vCPUs (AMD EPYC).", "r²SCAN relaxation of the glass in our DFT code, 6 runs (95 atoms): 153 to 1,189 s each on 16 vCPUs (AMD EPYC, Intel Xeon).", "levels of the glass in our DFT code, once with HSE06 and twice with dielectric-dependent PBE0, 6 runs (95 atoms): 379 to 467 s each on 16 vCPUs (AMD EPYC, Intel Xeon).", "melt and quench of the insulator on the channel with PET-MAD, 10 runs (216 atoms): 802 to 1,340 s each on 16 vCPUs (AMD EPYC).", "r²SCAN relaxation of the stack in our DFT code, 10 runs (216 atoms): 286 to 861 s each on 16 vCPUs (AMD EPYC, Intel Xeon)."]}